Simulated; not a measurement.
{"formula": "BaCuAl6", "space_group": "P4/mmm", "property": "electron–phonon coupling and superconductivity", "method": {"name": "Harmonic phonons and their coupling to the electrons by linear response in r²SCAN, without spin–orbit coupling, and then the isotropic Eliashberg equations, with an assumed μ* of 0.13, the conventional value (arXiv:cond-mat/9604124), which we take at the phonons' root mean square energy", "program": "dft", "known_error": "In our tests on 39 superconductors it gave 0.3 to 5.5 times the measured transition temperature, and typically 1.3 times, on 20 its λ was typically 1.5 times the value inferred from experiment, and a few metals that hardly superconduct, or don't, got transitions of up to 12 K."}, "notes": ["The mesh of phonons stands for a supercell 12 Å wide. The electrons' smearing of 0.4 eV, with which the phonons were calculated, can hide a weak charge-density wave. For the sums over the Fermi surface, the phonons and their coupling were interpolated onto a much denser mesh.", "The anisotropic transition temperature is from equations that let the gap vary over the Fermi surface, and follow the density of states away from the Fermi level.", "A transition temperature of zero means that none was found down to 0.1 K."], "caution": "Some of these results are doubtful; see the notes after them.", "structure": {"cell": {"a": 4.412, "c": 8.372}, "sites": [["Ba", "1a", 0, 0, 0], ["Cu", "1b", 0, 0, 0.5], ["Al", "2h", 0.5, 0.5, 0.1587], ["Al", "4i", 0, 0.5, 0.3399]], "relaxed_in": "r²SCAN", "starting_structure": "a calculated one from the Alexandria database"}, "values": {"electron_phonon_coupling_lambda": 0.34, "lambda_by_the_element_that_moves": {"Ba": 0.05, "Cu": 0.05, "Al": 0.24}, "three_lowest_branches_share_of_lambda_percent": 19, "most_strongly_coupled_share_of_the_zone_that_gives_half_of_lambda_percent": 32, "superconducting_temperature_K": 0.0, "superconducting_temperature_at_other_mu_star_K": {"0.10": 0.31, "0.16": 0}, "superconducting_temperature_anisotropic_K": 0.11, "sommerfeld_coefficient_with_phonon_enhancement_mJ_per_K2_per_mol_of_formula_units": 7.9, "states_of_both_spins_at_fermi_level_per_eV_per_atom": 0.31, "plasma_energy_eV": 4.6, "root_mean_square_fermi_speed_1e6_m_per_s": 0.72, "coupling_weighted_logarithmic_mean_phonon_energy_meV": 20, "coupling_weighted_root_mean_square_phonon_energy_meV": 26, "lambda_times_mean_square_phonon_energy_meV2": 230, "phonon_energy_below_which_half_of_lambda_lies_meV": 22, "highest_phonon_energy_meV": 48}, "ground_state": {"method": "r²SCAN", "program": "dft", "energy_above_hull_meV_per_atom": 32, "magnetic_order": "none"}, "notes_on_the_results": {"notes": ["The density of states is averaged over much less than 0.1 eV, and a mean over that range differs from it.", "With an eighth of the points on the mesh for the Fermi surface, λ comes out within 1%. The density of states on the mesh for the Fermi surface is 4% above the converged one, so λ is probably about as much too high. The figure that is given for the states at the Fermi level is the converged one, and not the mesh's. The phonons' own mesh wasn't refined. At q = (0, 0, 0.5), q = (0.5, 0, 0.5) and q = (0.5, 0.5, 0.5) in the reciprocal axes of the cell that is given, where a distortion would double the primitive cell, the phonons are merely interpolated, so an instability there could be missed."]}, "run_times": {"this_property": ["r²SCAN single point, 2 runs (8 atoms): 9 s (75 k-points) and 15 s (512 k-points) on 4 vCPUs (Intel Xeon).", "r²SCAN relaxation (8 atoms, 216 k-points, 2 steps): 15 s on 4 vCPUs (Intel Xeon).", "r²SCAN DFPT electron–phonon coupling with its ground state, Boltzmann resistivity and Eliashberg equations (8 atoms, 216 k-points, 8-point q-mesh, 4,096-point fine k- and q-mesh): 52 min on 16 vCPUs (Intel Xeon).", "Together these used 14 vCPU-hours."]}}